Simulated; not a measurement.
{"formula": "C10H10N4O6", "space_group": "Fdd2", "property": "orbital make-up of the electronic states", "method": {"name": "r²SCAN+rVV10, with Löwdin's projections of the states", "program": "our DFT code", "known_error": "In our tests on 61 crystals, our DFT code and VASP agreed within 0.05 eV on a centre and 1 point on a share nine times in ten, but another choice of orbitals often changes a share by 10 to 60% of itself, and typically moves a centre by 0.1 eV, or by 0.3 for an early metal's d and 0.7 for a metal's p."}, "notes": ["Our DFT code projects the states on free atoms' orbitals, made orthogonal by Löwdin's method, and our own script averages over energy, so counts and shares are approximate.", "A shell's centre is the mean energy of the middle 80% of its filled states, over all its element's atoms, and its marks are the means around their 10% and 90% points. Its count includes its share of the bonds, so a formally empty shell has one too.", "Energies are from the valence-band top, and states are counted down to −12 eV. A shell may have gaps between its marks, so its centre is a mean and needn't be a level. Weight in a distant band can pull a mark far out, and the centre too.", "The shares of the highest filled and the lowest empty state are means over any states that are degenerate with them. Those within 0.3 eV can differ, since a flatter band nearby can outweigh that state.", "The rest of the states lies in shells that aren't named, such as most elements' outer s, or in no orbital, as between the atoms.", "The remaining notes are on the crystal's structure and ground state.", "In a crystal of molecules, the gap in r²SCAN+rVV10 was typically 35 to 45% narrower than by G₀W₀ in our tests."], "caution": "Some of these results are doubtful; see the notes after them.", "values": {"filled_shells": {"C 2p": {"electrons_per_atom": 2.7, "centre_eV": -5.23, "lower_mark_eV": -9.7, "upper_mark_eV": -1.6}, "H 1s": {"electrons_per_atom": 0.6, "centre_eV": -6.49, "lower_mark_eV": -10.4, "upper_mark_eV": -3.8}, "O 2p": {"electrons_per_atom": 4.5, "centre_eV": -2.84, "lower_mark_eV": -7.9, "upper_mark_eV": -0.3}, "N 2p": {"electrons_per_atom": 2.6, "centre_eV": -7.02, "lower_mark_eV": -10.4, "upper_mark_eV": -3.4}}, "shares_within_0.3_eV_of_the_valence_band_top_percent": {"O 2p": 97, "C 2p": 1, "N 2p": 1, "the rest": 1}, "shares_within_0.3_eV_of_the_conduction_band_bottom_percent": {"C 2p": 70, "N 2p": 26, "O 2p": 1, "the rest": 3}, "shares_of_the_highest_filled_state_percent": {"O 2p": 97, "N 2p": 1, "C 2p": 1, "the rest": 1}, "shares_of_the_lowest_empty_state_percent": {"C 2p": 69, "N 2p": 26, "O 2p": 1, "the rest": 4}}, "structure": {"cell": {"a": 23.368, "b": 27.075, "c": 3.499}, "sites": [["C", "16b", 0.0312, 0.0038, 0], ["C", "16b", 0.054, 0.0494, 0.1074], ["C", "16b", 0.0681, 0.4658, 0.3896], ["C", "16b", 0.1124, 0.0559, 0.1001], ["C", "16b", 0.1238, 0.2247, 0.131], ["H", "16b", 0.0271, 0.0796, 0.2023], ["H", "16b", 0.0522, 0.43, 0.299], ["H", "16b", 0.0588, 0.2762, 0.2232], ["H", "16b", 0.0929, 0.1978, 0.0339], ["H", "16b", 0.1168, 0.34, 0.4307], ["O", "16b", 0.0073, 0.2061, 0.7337], ["O", "16b", 0.0296, 0.3589, 0.9616], ["O", "16b", 0.0614, 0.1438, 0.5941], ["N", "16b", 0.013, 0.1631, 0.5945], ["N", "16b", 0.1034, 0.269, 0.2347]], "relaxed_in": "r²SCAN+rVV10", "starting_structure": "a measured one from the Crystallography Open Database"}, "ground_state": {"method": "r²SCAN+rVV10", "program": "our DFT code", "energy_above_hull_meV_per_atom": 453, "magnetic_order": "none"}, "notes_on_the_results": {"notes": ["What a shell has below the lowest energy that is counted, as in the 2s bands of N, O and F, is left out, so its count can be short. That limit may run through a band here, so the marks and centres of H 1s and N 2p may depend on it."]}, "run_times": {"this_property": ["Our DFT code, r²SCAN+rVV10 single point with density of states (60 atoms, 7×7×7 k-mesh, 16×16×16 k-mesh for the density of states): 14 min on 16 vCPUs (AMD EPYC)."]}}